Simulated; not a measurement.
{"material": "amorphous Ge₅₀Si₂₀Se₃₀", "nominal_atomic_percent": {"Ge": 50.0, "Se": 30.0, "Si": 20.0}, "how_its_cells_were_made": "A learned potential (a NEP) cooled 6 melts of about 100 atoms (starting temperature 1200 K) at 0.7 K/ps, under 0.3 GPa, and another, PET-MAD, annealed them. VASP, in r²SCAN+rVV10 without spin, then relaxed each glass's atoms and volume at 0 K. The melts were cooled under a load, which was chosen to bring six trial glasses near their measured densities. So fast a quench leaves more disorder than a real glass has, and the composition may really crystallise or unmix.", "cells": 6, "density": {"method": "The volume that VASP's r²SCAN+rVV10 gave after the learned potential's quench.", "known_error": "It was about 4% under the measured density in 32 chalcogenide glasses and films.", "g_per_cm3": 4.47}, "thermal_conductivity": {"method": "Calculated by the harmonic theory of Allen and Feldman, in r²SCAN+rVV10 without spin, by our plane-wave PAW DFT code. That relaxed each cell's atoms again at its volume, to 0.003 eV/Å, and found its force constants by perturbation theory, at 300 eV and Γ. They were interpolated to 4×4×4 wavevectors, with the long-ranged forces of the Born charges. Those forces are left out in cells 2 and 6, where the filled and empty levels at that k-point, which may be a defect's, lie within 0.5 eV, and the levels there are smeared by 0.05 eV. A mode's diffusivity sums its couplings to the others by the heat flux, and we gave that sum's delta function a Gaussian's standard deviation of 0.56 to 0.58 meV, which is four spacings of the lower half of the modes. The modes have Bose–Einstein statistics, and the structure is frozen at every temperature. Anharmonicity, the long free paths of sound waves, any electrons' heat and a film's interfaces are left out.", "known_error": "It usually reads low, and it failed its check on changes. For about 35 chalcogenide glasses and films at room temperature, it gave a median of about 0.75 of the measured value, and 0.6 to 1.15 for eight in ten. Most bulk selenides read about 0.7, as did Ge₂Sb₂Te₅, the best-measured film, while one laboratory's films and two Te-rich glasses mostly read high. It followed the changes among bulk Ge–Ga–Se glasses, but among like tellurides it did worse than assuming none. Other temperatures are unchecked, and many such glasses soften or crystallise below 600 K.", "numerical_tests": "In tests on about ten chalcogenide cells, another k-point moved the value at 300 K by up to 4%, and the recommended 500 eV by about 1% at most. Leaving out the Born charges' forces lowered it by 2 to 6%. VASP's force constants, with our own sum, gave 7% more in one cell. Twice the atoms moved GeSe₂'s by −1 ± 3%.", "at_300_k_w_per_m_k": 0.261, "its_standard_error_over_the_cells": 0.004, "by_cell_at_300_k_w_per_m_k": {"1": 0.266, "2": 0.257, "3": 0.26, "4": 0.277, "5": 0.246, "6": 0.262}, "thermal_diffusivity_at_300_k_mm2_per_s": 0.168, "by_temperature_w_per_m_k": {"100 K": 0.219, "150 K": 0.243, "200 K": 0.253, "250 K": 0.258, "300 K": 0.261, "400 K": 0.265, "500 K": 0.266, "600 K": 0.267}}, "minimum_thermal_conductivity": {"method": "Cahill and Pohl's formula, for comparison, with the speeds of sound from Voigt's averages of VASP's r²SCAN+rVV10 elastic constants. For those a learned potential proposed how the ions follow a strain.", "known_error": "It reads high. For about 35 chalcogenides, the value at 300 K was a median 1.3 times the measured one, and 1.1 to 2.1 for eight in ten. Such cells' Young's moduli average about 14% under the measured ones, so the speeds are probably a little low.", "longitudinal_and_transverse_speeds_km_per_s": [3.99, 2.32], "at_300_k_w_per_m_k": 0.54, "at_high_temperature_w_per_m_k": 0.57}, "thermodynamics": {"method": "Our harmonic sums over the same r²SCAN+rVV10 modes of our DFT code, at constant volume.", "known_error": "They weren't checked against measurements. They leave out anharmonicity, expansion, the glass transition and the configurational entropy.", "heat_capacity_j_per_g_k": {"100 K": 0.222, "150 K": 0.281, "200 K": 0.315, "250 K": 0.335, "300 K": 0.347, "400 K": 0.361, "500 K": 0.367, "600 K": 0.371}, "vibrational_entropy_at_300_k_j_per_k_and_mole_of_atoms": 33.6, "zero_point_energy_mev_per_atom": 35.8}, "vibrations": {"method": "Our sums over the same harmonic r²SCAN+rVV10 modes and Allen–Feldman diffusivities of our DFT code, with the cells pooled. A participation ratio is 1 where all atoms share a mode's energy equally.", "known_error": "They weren't checked against measurements. In four cells of various glasses, VASP's wavenumbers agreed within about 5 cm⁻¹ (root mean square). So small a cell describes the lowest band poorly, and overstates a localised mode's participation ratio.", "columns": ["per cent of the modes", "their mean diffusivity in mm²/s", "per cent of the conductivity at 300 K", "their mean participation ratio at Γ", "per cent of the infrared intensity at Γ, by the Born charges of cells 1, 3, 4 and 5"], "by_wavenumber_per_cm": {"0 to 50": [6.1, 0.526, 20.7, 0.25, 2.1], "50 to 100": [23.6, 0.278, 42.1, 0.44, 8.5], "100 to 150": [16.0, 0.178, 18.1, 0.42, 9.1], "150 to 200": [10.8, 0.152, 10.1, 0.33, 14.4], "200 to 250": [13.8, 0.072, 5.8, 0.26, 17.8], "250 to 300": [11.9, 0.032, 2.1, 0.15, 11.5], "300 to 350": [3.1, 0.008, 0.1, 0.05, 4.2], "350 to 400": [7.5, 0.017, 0.6, 0.06, 15.1], "400 to 450": [4.8, 0.01, 0.2, 0.04, 11.0], "450 to 500": [2.3, 0.005, 0.1, 0.04, 5.8], "500 to 550": [0.2, 0.002, 0.0, 0.03, 0.5]}}, "dielectric_response": {"method": "Perturbation theory in r²SCAN+rVV10 by our DFT code, on one shifted k-point, with the ions' part from the harmonic modes at Γ. One soft mode can dominate that part in a cell, so these are medians over cells 1, 3, 4 and 5.", "known_error": "These weren't checked against measurements, and defect levels in a quenched cell's gap can inflate them. In 99 chalcogenide cells the electronic constant was a median 6% above that of a method in VASP, and the static one 9%. In cells 1, 3, 4 and 5, the program warned that the k-points may be too few for this response.", "electronic_dielectric_constant": 14.2, "static_dielectric_constant": 19.8, "mean_born_charges_e": {"Ge": 0.73, "Se": -1.91, "Si": 1.01}}, "run_times": ["r²SCAN+rVV10 relaxation, perturbation theory with a field and Allen–Feldman sums in our DFT code, 4 runs (100 atoms): 699 to 785 s each on 16 vCPUs (AMD EPYC).", "r²SCAN+rVV10 relaxation, perturbation theory and Allen–Feldman sums in our DFT code, 2 runs (100 atoms): 639 to 644 s each on 16 vCPUs (AMD EPYC)."]}